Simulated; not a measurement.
{"formula": "ZnGa4As4S", "space_group": "R3m", "property": "point defect", "of": {"defect": "Mg on Ga's site", "site": ["Ga", "3a", 0, 0, 0.3978]}, "method": {"name": "HSE06 supercell at one k-point, with the atoms held where r²SCAN left them after a search in PBEsol, and corrected for its size", "program": "VASP 6.6.1, with our DFT code for the band gap and the permittivities, and pydefect 0.10.1 for the correction"}, "notes": ["Only the nearest neighbours are listed, so longer bonds may be left out.", "A shallow level's depth isn't the hybrid's own, since the model takes its mass and permittivity from the study in r²SCAN."], "caution": "Some of these results are doubtful; see the notes after them.", "structure": {"cell": {"a": 3.977, "c": 48.6}, "sites": [["Zn", "3a", 0, 0, 0], ["Ga", "3a", 0, 0, 0.1994], ["Ga", "3a", 0, 0, 0.3978], ["Ga", "3a", 0, 0, 0.6003], ["Ga", "3a", 0, 0, 0.7985], ["As", "3a", 0, 0, 0.1486], ["As", "3a", 0, 0, 0.5496], ["As", "3a", 0, 0, 0.7477], ["As", "3a", 0, 0, 0.9505], ["S", "3a", 0, 0, 0.3501]], "relaxed_in": "r²SCAN", "starting_structure": "a calculated one, made by putting other elements into a structure from the Materials Project or the Crystallography Open Database and relaxing it with the learned potential PET-OMat"}, "values": {"host_band_gap_eV": 1.42, "stable_charges": [0, -1], "transition_levels": [{"charges": "0/-1", "above_valence_band_eV": 0.04, "below_conduction_band_eV": 1.39, "kind": "shallow acceptor"}]}, "ground_state": {"method": "r²SCAN", "program": "our DFT code", "energy_above_hull_meV_per_atom": 22, "magnetic_order": "none"}, "notes_on_the_results": {"notes": ["Charges from +1 to −1 were calculated, in a supercell of 70 atoms whose images lie 10.5 Å apart. There, at one mean-value k-point, away from Γ, VASP relaxed ten defect structures with PBEsol, and then, with r²SCAN, the best at each charge that the defect held. A relaxation stops, often at its first step in the second functional, once it is predicted to gain under 4 meV more in the first or 8 meV in the second, and that gain is counted. One that runs out of steps may have up to 50 meV left. The size correction (after Kumagai and Oba) uses a static permittivity of 12.3 to 12.8 by axis. Of three sites it is on the one that is lowest at a charge of −1, by 0.58 and 0.76 eV in PBEsol. Its other charges were started only there, and on another site its levels may differ. Of the four sites that Ga has, only three were calculated.", "VASP then ran HSE06 on two of the defect's structures and on the perfect cell, with the atoms held. Those are the states that were stable in r²SCAN or might become so, and the hybrid hasn't tested any other charge. The valence-band top is the perfect cell's highest level, moved by r²SCAN's step from its k-point to the true top, and the gap of 1.4 eV is HSE06's by our DFT code.", "As the Fermi level rises through the gap, the defect's charge goes from 0 to −1. (0/−1) is shallow: no deeper state of its hole was found, and a hydrogen-like model with a calculated band mass of 0.43 free-electron masses binds it by roughly 0.037 eV. No positive state was found to be stable in the gap.", "Counting from the valence-band top, the study from r²SCAN's energies, in the same gap, has (0/−1) shallow, about 0.037 eV from the valence-band top by a hydrogen-like model.", "At a charge of −1, it has 1 S at 2.37 Å and 3 As at 2.52 Å, where Ga had 1 S at 2.32 Å and 3 As at 2.43 Å.", "In HSE06 some of the charge is in a band at a charge of 0, so that state is left out.", "These further numbers aren't settled. A state at a charge of 0 isn't counted, since some of the charge is in a band. If it is counted, then by HSE06's own states, at 0 and −1, (0/−1) lies 0.02 eV inside the valence band. The energy of so spread a hole depends on the cell. At its one k-point, the perfect crystal's highest filled level lies 0.22 eV below the valence-band top, and the hole gains up to 0.08 eV by exchange with itself.", "The remaining notes are on the crystal's structure and ground state.", "At its size, the gap in r²SCAN is typically 20 to 40% too narrow, by our tests, and can be under half the real one."], "on_the_method": {"known_error": "Only two deep acceptors' levels were checked, which were 0.06 and 0.13 eV deeper than measured."}}, "run_times": {"this_property": ["Our DFT code, r²SCAN single point (10 atoms, 49 k-points): 7 s on 4 vCPUs (Intel Xeon 6975P-C).", "Our DFT code, HSE06 single point with band energies (10 atoms, 100 k-points, bands at 2 k-points): 1.9 min on 16 vCPUs (AMD EPYC).", "Our DFT code, r²SCAN single point with band energies (10 atoms, 100 k-points, bands at 4 k-points): 11 s on 4 vCPUs (AMD EPYC).", "Our DFT code, r²SCAN DFPT Γ-point phonons, permittivity and Born charges with their ground state (10 atoms, 121 k-points, 484-point k-mesh for the density and further k-points of its own for the field's response): 3.0 min on 16 vCPUs (AMD EPYC).", "pydefect, finite-size charge corrections, 10 runs: 2 s each on 4 vCPUs, summing to 20 s.", "Its runs, timed or not, include those on the perfect crystal, and the semilocal search for the defect's structures."]}}